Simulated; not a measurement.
{"formula": "Sr2InPbP", "space_group": "P2_1/m", "property": "plasma frequency and Fermi velocity", "method": {"name": "r²SCAN+rVV10", "program": "The DFT code and BoltzTraP2 26.3.1", "known_error": "In our tests on 28 metals, its plasma frequencies missed the measured ones by 13% in the median and were mostly too high, most of all in the magnets Fe and FeSn, at 1.7 and 2.6 times the measured."}, "notes": ["BoltzTraP2 interpolated the bands from 1280 irreducible k-points. The sums over the Fermi surface are at 300 K, without spin–orbit coupling. The plasma frequency is Drude's, unscreened. All electrons are taken to have one mean free path λ, which isn't calculated. Correlations that make electrons heavier are left out."], "caution": "Some of these results are doubtful; see the notes after them.", "values": {"plasma_frequency_eV": 0.51, "rms_fermi_velocity_1e5_m_per_s": 3.09, "resistivity_times_mean_free_path_1e-16_ohm_m2": 713, "lowest_plasma_frequency_eV": 0.26, "highest_plasma_frequency_eV": 0.79, "resistivity_times_mean_free_path_along_best_axis_1e-16_ohm_m2": 363, "resistivity_times_mean_free_path_along_worst_axis_1e-16_ohm_m2": null}, "structure": {"cell": {"a": 7.858, "b": 4.608, "c": 9.348, "beta": 105.78}, "sites": [["Sr", "2e", 0.1694, 0.25, 0.3891], ["Sr", "2e", 0.2278, 0.25, 0.9781], ["In", "2e", 0.518, 0.25, 0.7191], ["Pb", "2e", 0.7024, 0.25, 0.3039], ["P", "2e", 0.8442, 0.25, 0.8257]], "relaxed_in": "r²SCAN+rVV10", "starting_structure": "a calculated one from the Alexandria database"}, "ground_state": {"method": "r²SCAN+rVV10", "program": "dft", "energy_above_hull_meV_per_atom": 52, "magnetic_order": "none"}, "notes_on_the_results": {"notes": ["The plasma frequency is 0.79 eV along b, 0.30 at 11° from [101] and 0.26 along [10−1], with a root mean square of 0.51. On their own k-mesh, these sums have 0.034 states per eV and atom at the Fermi level.", "The resistivity times λ is 363 × 10⁻¹⁶ Ω m² along b, 1200 at 20° from [101] and 1600 at 10° from [10−1], with a harmonic mean of 713. A product of over 999 isn't given as a value, since it is only rough, and the k-mesh's noise can make it far too low.", "In this method it has few carriers, whose number rests on a slight overlap of the bands, so these figures are only rough.", "The remaining notes are on the crystal's structure and ground state.", "The ground state's bands, in r²SCAN+rVV10, touch or overlap only slightly, and that functional can close a real gap."]}, "run_times": {"this_property": ["r²SCAN+rVV10 single point with band energies, 7 runs (10 atoms, 140 k-points): from 18 s (bands at 72 k-points) to 54 s (bands at 1,280 k-points) on 16 vCPUs (Intel Xeon), summing to 3.3 min.", "BoltzTraP2, band interpolation and Boltzmann transport, 4 runs (10 atoms, 4 bands): from 2 s (480 irreducible k-points) to 6 s (1,280 irreducible k-points) on 4 vCPUs (AMD EPYC), summing to 14 s.", "Together these used 53 vCPU-minutes."]}}